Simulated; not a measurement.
{"property": "core-level binding energies and their shifts (XPS)", "molecule": "N2H4", "molecule_name": "hydrazine", "structure_from": "One conformer of a single free molecule, which r²SCAN+rVV10 in our DFT code relaxed from the learned potential OrbMol's. Some such vapours are largely dimers, and some of these compounds may never have been made.", "series": ["Core levels of the hydrazines, as free molecules, changing the alkyl groups"], "definition": "A binding energy is the energy that takes one electron out of that atom's core shell, with the other electrons relaxed and the nuclei held, as in the main line of an X-ray photoelectron spectrum (XPS). It counts from the vacuum level. A shift is this line less the other, so that a positive one is a higher binding energy. Its initial-state part is the change in the depth of the shell's Kohn–Sham level without a hole, and its final-state part is the rest, which is negative where the hole is better screened. Satellites, multiplets and vibrations are left out.", "method": "Plane-wave PAW DFT in VASP 6.6.1, in r²SCAN, HSE06, RPBE and PBEsol, all on that one structure, with a cutoff of 450 eV, real-space projectors, Gaussian smearing of 0.05 eV and a cube 13 Å wide, with the Coulomb kernel cut off. The PAW files are N_GW and H. Each energy is the difference of two self-consistent total energies, with and without the hole (ΔSCF). The hole is spherical and has no spin, and the rest of the core is frozen. The runs have no spin. The electron leaves the molecule. With a hole the bands' fillings are held, with few or no empty bands, so VASP's warnings of too few bands and of their order are expected. The energy is minimised until a step gains under 3 meV, or for at most 40 steps (twice, if those still gain over 30), in PBEsol from the ground state's orbitals, and then in each other functional from the last one's. That aims at the state which grows out of the ground state, though where the hole pulls an empty level down, electrons can drift into it. Charges are Bader's, from critic2, and count the hole's own. They're only a rough guide to a shift, since a hole makes its atom's basin swell, and the border between two atoms of one element moves easily.", "scale": "The calculation gives only differences, so each functional is made to match one measured line of each element, which no shift depends on: N 1s at 405.52 eV in NH3 gas (as given by Jana and Herbert, 2023).", "known_errors": "Our lab check was on free molecules. r²SCAN missed 90 measured shifts between two gases or two atoms of one by 0.14 eV on average, or 7% of their mean size (HSE06 by 0.16 eV, RPBE by 0.21 eV and PBEsol by 0.17 eV), and by 0.8 at most, and had the right sign in 86 of the 86 of 0.2 eV or more. That met our own marks. On the molecules by which we chose the PAW files, r²SCAN's shifts differed on average from those of all-electron PySCF, whose whole core relaxes, by 0.04 eV for N (1%; 8 molecules; 0.02 eV in the final-state part alone). A line also depends on its structure: bonds 0.02 Å shorter moved one molecule's Hf 4f by 0.22 eV.", "second_code": "PySCF repeated the shifts on the same structures, also with a spherical hole that has no spin, but always in the line's own shell, and with the whole core relaxed. Its r²SCAN has all electrons, scalar relativity (X2C), and Dyall's triple-zeta basis, with its core functions on the hole's atom. That missed 84 of our check's measured shifts by 0.14 eV on average, or 7%, where VASP's r²SCAN missed them by 0.13. Its CCSD(T) correlates the valence of a Hartree–Fock state, in which our own script holds the hole as a fixed potential. It has no relativity, and def2-TZVP, which is uncontracted on the hole's atom. That missed 59 of our check's measured shifts by 0.07 eV on average, or 3%, where VASP's r²SCAN missed them by 0.10.", "lines": [{"line": "N 1s", "atom": "N1", "which_is": "N bonded to 2 H and N", "atoms_like_it_with_itself": 2, "bond_lengths_ang": {"H": [1.01, 1.02], "N": [1.43]}, "binding_energy_eV": {"r²SCAN": 405.96, "HSE06": 405.99, "RPBE": 405.93, "PBEsol": 406.0}, "shifts": [{"from": "free NH3's N bonded to 3 H", "eV": {"r²SCAN": 0.44, "HSE06": 0.47, "RPBE": 0.41, "PBEsol": 0.48}, "initial-state_part_in_r²SCAN_eV": 0.8, "final-state_part_in_r²SCAN_eV": -0.36}], "that_shift_in_PySCF": {"eV": {"r²SCAN": 0.43, "CCSD(T)": 0.45}}, "in_r²SCAN": {"bader_charge_without_and_with_the_hole_e": [-0.77, -0.96]}}], "agreement_of_the_functionals": {"shifts_whose_sign_they_agree_on": 1, "shifts_whose_sign_they_disagree_on": 0, "their_mean_span": "0.08 eV, or 17% of the shifts' mean size"}, "structure": {"about": "In Å. The atoms with lines are numbered.", "atoms": ["N1 0.00 0.00 0.00", "N -1.38 -0.37 -0.11", "H -1.76 -0.66 0.79", "H -1.89 0.45 -0.41", "H 0.55 -0.83 -0.15", "H 0.22 0.35 0.93"]}, "run_times": ["a molecule's ground state and core hole in PySCF, in r²SCAN (6 atoms): 16 s on 16 vCPUs (AMD EPYC).", "a molecule's ground state and core hole in PySCF, in CCSD(T) (6 atoms): 13 s on 16 vCPUs (AMD EPYC)."]}